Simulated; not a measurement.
{"formula": "GeSbCl", "space_group": "P2/m", "property": "orbital make-up of the electronic states", "method": {"name": "r²SCAN+rVV10, with Löwdin's projections of the states", "program": "our DFT code", "known_error": "In our tests on 61 crystals, our DFT code and VASP agreed within 0.05 eV on a centre and 1 point on a share nine times in ten, but another choice of orbitals often changes a share by 10 to 60% of itself, and typically moves a centre by 0.1 eV, or by 0.3 for an early metal's d and 0.7 for a metal's p."}, "notes": ["Our DFT code projects the states on free atoms' orbitals, made orthogonal by Löwdin's method, and our own script averages over energy, so counts and shares are approximate.", "A shell's centre is the mean energy of the middle 80% of its filled states, over all its element's atoms, and its marks are the means around their 10% and 90% points. Its count includes its share of the bonds, so a formally empty shell has one too.", "Energies are from the valence-band top, and states are counted down to −17 eV. A shell may have gaps between its marks, so its centre is a mean and needn't be a level. Weight in a distant band can pull a mark far out, and the centre too.", "The shares of the highest filled and the lowest empty state are means over any states that are degenerate with them. Those within 0.3 eV can differ, since a flatter band nearby can outweigh that state.", "The rest of the states lies in shells that aren't named, such as most elements' outer s, or in no orbital, as between the atoms.", "These states are calculated without spin–orbit coupling, which would split Sb 5p."], "caution": "The crystal's structure or ground state is in some doubt; see the notes after the results.", "values": {"filled_shells": {"Ge 4s": {"electrons_per_atom": 1.4, "centre_eV": -8.63, "lower_mark_eV": -12.9, "upper_mark_eV": -4.0}, "Ge 4p": {"electrons_per_atom": 2.4, "centre_eV": null, "lower_mark_eV": null, "upper_mark_eV": -0.8}, "Sb 5s": {"electrons_per_atom": 1.8, "centre_eV": -8.23, "lower_mark_eV": -11.0, "upper_mark_eV": -2.6}, "Sb 5p": {"electrons_per_atom": 3.0, "centre_eV": -2.12, "lower_mark_eV": -6.6, "upper_mark_eV": -0.6}, "Cl 3p": {"electrons_per_atom": 5.4, "centre_eV": -3.32, "lower_mark_eV": -5.5, "upper_mark_eV": -1.6}}, "shares_within_0.3_eV_of_the_valence_band_top_percent": {"Sb 5p": 51, "Ge 4p": 37, "Cl 3p": 6, "Sb 5s": 4, "Ge 4s": 1, "the rest": 2}, "shares_within_0.3_eV_of_the_conduction_band_bottom_percent": {"Ge 4s": 39, "Sb 5p": 38, "Ge 4p": 12, "Cl 3p": 6, "the rest": 5}, "shares_of_the_highest_filled_state_percent": {"Sb 5p": 55, "Ge 4p": 37, "Cl 3p": 6, "the rest": 2}, "shares_of_the_lowest_empty_state_percent": {"Ge 4s": 42, "Sb 5p": 37, "Ge 4p": 10, "Cl 3p": 6, "the rest": 4}}, "structure": {"cell": {"a": 6.819, "b": 4.116, "c": 6.415, "beta": 91.61}, "sites": [["Ge", "2m", 0.1786, 0, 0.0132], ["Sb", "2n", 0.3564, 0.5, 0.8339], ["Cl", "2m", 0.227, 0, 0.3555]], "relaxed_in": "r²SCAN+rVV10", "starting_structure": "a calculated one from the Alexandria database"}, "ground_state": {"method": "r²SCAN+rVV10", "program": "our DFT code", "energy_above_hull_meV_per_atom": 64, "magnetic_order": "none"}, "notes_on_the_results": {"notes": ["Part of Ge 4p lies far down, among the s bands, which pull its lower mark down to −11.1 eV, and can pull its centre too, which comes out at −4.01 eV, so neither is given as a value.", "The remaining notes are on the crystal's structure and ground state.", "At its size, the gap in r²SCAN+rVV10 is typically 20 to 40% too narrow, by our tests, and can be under half the real one."]}, "run_times": {"this_property": ["Our DFT code, r²SCAN+rVV10 single point with density of states (6 atoms, 175 k-points, 1,008-point k-mesh for the density of states): 24 s on 16 vCPUs (Intel Xeon)."]}}